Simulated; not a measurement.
{"formula": "Ni3Ir2Ga3", "space_group": "Cmmm", "property": "magnetic ground state among collinear orders", "method": {"name": "r²SCAN", "program": "dft", "known_error": "On metals of V to Ni other than oxides and halides in our tests, it told rightly whether a magnet has a net moment or is an antiferromagnet in 82 of 96, made strong magnets' net moments 14% too large on average, and gave moments to 13 of 22 that have no magnetic order. Its competing phases and elements may have used any of our builds. Put on one zero, their energies agreed within 0.13 meV per atom in nine of ten, but about one magnetic run in fifty ended in another state."}, "notes": ["The moments are spins alone, and a site's is that within a sphere whose radius is about 0.4 of its atom's shortest bond.", "A label such as Ni1 counts that element's sites, in the structure's order.", "The values with spin–orbit coupling rest on a further run, with no atom moved and the spins started along c. All the others leave it out.", "Moments that are too large can reverse the polarisation's sign, as they do in iron.", "In our tests r²SCAN made most magnetic metals' net moments too large, a few by over half. A weak moment can be several times too large, and even a large one may not be real."], "caution": "Some of these results are doubtful; see the notes after them.", "structure": {"cell": {"a": 6.916, "b": 7.591, "c": 3.861}, "sites": [["Ni", "2a", 0, 0, 0], ["Ni", "4e", 0.25, 0.25, 0], ["Ir", "4h", 0.2751, 0, 0.5], ["Ga", "2b", 0.5, 0, 0], ["Ga", "4j", 0, 0.2202, 0.5]], "relaxed_in": "r²SCAN", "starting_structure": "a calculated one, made by putting other elements into a structure from the Materials Project or the Crystallography Open Database and relaxing it with the learned potential PET-OMat"}, "values": {"magnetic_order": "ferromagnetic", "kind_of_order_is_decided_in_this_method": true, "net_moment_μB_per_formula_unit": 0.74, "magnetisation_T": 0.085, "site_moments_μB": {"Ni1": 0.44, "Ni2": 0.16, "Ir": 0.06}, "spin_polarisation_at_fermi_level_percent": -28, "with_spin_orbit": {"sizes_of_spin_moments_μB": {"Ni": {"from": 0.08, "to": 0.23}}, "net_spin_moment_μB_per_formula_unit": 0.38}, "without_it_on_the_same_k_points": {"sizes_of_spin_moments_μB": {"Ni": {"from": 0.12, "to": 0.35}}, "net_spin_moment_μB_per_formula_unit": 0.59}, "list_of_orders": [{"order": "parallel spins (0.4 μB on only 1/3 of the Ni)", "energy_meV_per_magnetic_atom": 0}, {"order": "spins opposed in all of the Ni1–Ni1 pairs at 3.86 Å and none at 5.13 Å", "energy_meV_per_magnetic_atom": 7.5}, {"order": "no moments", "energy_meV_per_magnetic_atom": 16.3}, {"order": "spins opposed in half of the Ni1–Ni1 pairs at 3.86 Å and half at 5.13 Å (0.3 μB on only 1/3 of the Ni)", "energy_meV_per_magnetic_atom": 18.1}]}, "ground_state": {"method": "r²SCAN", "program": "dft", "energy_above_hull_meV_per_atom": 0}, "notes_on_the_results": {"notes": ["By their coarse meshes of k-points, the list's energies can be several meV off.", "The polarisation is averaged over about 0.1 eV, and is negative since it favours the minority spin.", "DFT often gives a metal weak moments that the real one lacks, so this one's may not be real.", "This is the lowest state found from eight collinear starts. The list's distances and energies, per magnetic atom, are from rougher runs with fewer k-points, on the structure relaxed from parallel spins. With the two compared states relaxed and with the full k-points, the best other state lies 4.3 meV per magnetic atom higher. The list leaves out further states, from +21 up. The atoms that count as magnetic here are 1/3 of the Ni."]}}